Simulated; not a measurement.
{"series": "Core levels after adsorption of the compounds MCl4 on amorphous SiO₂ with 4.1 OH per nm²", "what_changes": "the central atom M", "about": "These values are gathered from the members' own records, and the series may have further members that aren't given here. A pair of members is compared in the methods that have both. The methods disagree on it if two put it in opposite orders, each by more than any stated margin, and it's otherwise too close to tell if one is within that margin. Signs are counted likewise. A percentage is null where the mean size is within the margin. Agreement between methods doesn't show that they're right.", "quantities": [{"quantity": "shift of the named atom's line from the free molecule's, in eV", "methods_and_checks": ["Plane-wave PAW DFT in VASP 6.6.1, as the difference of total energies with and without a core hole, corrected on a surface for the hole's periodic images. Each functional takes the same structure, which r²SCAN+rVV10 in our DFT code relaxed, mostly from a learned potential's proposal. Each element's binding energies are tied to one measured line, so the functionals' agreement on their size shows little, and it's their changes between members that test them. The runs have a frozen core, and on our test molecules r²SCAN's 2p shifts of Al, Si, P and S were on average 6 to 7% larger than all-electron PySCF's, by up to 0.6 eV, and some metals' were off by as large a share or more. A small shift whose initial- and final-state parts nearly cancel can be off by a larger one. A member with unlike atoms of an element gives the sort that its note names. Unless the quantity names an element, that atom can be of another element from one member to the next, as the one that binds comes first. Outside metals each face has its own zero, its vacuum level, so a change of binding energy between faces includes that of their potentials, and spectra wouldn't show it as it stands. Members can differ in their site and coverage, and their own records have the known errors."], "members": [{"member": "ZrCl4", "note": "3d5/2 of Zr in ZrCl4, bonded to 4 Cl, and to 2 O of the surface; counted from free ZrCl4's Zr bonded to 4 Cl; its sort is unchecked against measurements", "r²SCAN": -1.17, "HSE06": -1.16, "PBEsol": -1.25}, {"member": "HfCl4", "note": "4f7/2 of Hf in HfCl4, bonded to 4 Cl, and to 2 O of the surface; counted from free HfCl4's Hf bonded to 4 Cl; its sort is unchecked against measurements", "r²SCAN": -1.27, "HSE06": -1.27, "PBEsol": -1.35}], "agreement": {"margin": 0.1, "all methods": {"on_each_member's_sign": {"agree": 2, "disagree": 0}, "on_each_pair's_order": {"agree": 0, "disagree": 0, "too_close_to_tell": 1}}, "HSE06 against r²SCAN": {"on_each_member's_sign": {"agree": 2, "disagree": 0}, "on_each_pair's_order": {"agree": 0, "disagree": 0, "too_close_to_tell": 1}, "mean_difference": 0.005, "mean_absolute_difference_as_percent_of_the_mean_size": 0.4, "mean_absolute_difference_in_changes_between_members_as_percent_of_their_mean_size": 10.0}, "PBEsol against r²SCAN": {"on_each_member's_sign": {"agree": 2, "disagree": 0}, "on_each_pair's_order": {"agree": 0, "disagree": 0, "too_close_to_tell": 1}, "mean_difference": -0.08, "mean_absolute_difference_as_percent_of_the_mean_size": 6.6, "mean_absolute_difference_in_changes_between_members_as_percent_of_their_mean_size": 0.0}}}, {"quantity": "Cl 2p3/2 binding energy from the clean face's vacuum level, in eV", "methods_and_checks": ["Plane-wave PAW DFT in VASP 6.6.1, as the difference of total energies with and without a core hole, corrected on a surface for the hole's periodic images. Each functional takes the same structure, which r²SCAN+rVV10 in our DFT code relaxed, mostly from a learned potential's proposal. Each element's binding energies are tied to one measured line, so the functionals' agreement on their size shows little, and it's their changes between members that test them. The runs have a frozen core, and on our test molecules r²SCAN's 2p shifts of Al, Si, P and S were on average 6 to 7% larger than all-electron PySCF's, by up to 0.6 eV, and some metals' were off by as large a share or more. A small shift whose initial- and final-state parts nearly cancel can be off by a larger one. A member with unlike atoms of an element gives the sort that its note names. Unless the quantity names an element, that atom can be of another element from one member to the next, as the one that binds comes first. Outside metals each face has its own zero, its vacuum level, so a change of binding energy between faces includes that of their potentials, and spectra wouldn't show it as it stands. Members can differ in their site and coverage, and their own records have the known errors."], "members": [{"member": "ZrCl4", "note": "2p3/2 of Cl in ZrCl4, bonded to Zr; its sort is unchecked against measurements", "r²SCAN": 204.09, "HSE06": 204.1, "PBEsol": 204.09}, {"member": "HfCl4", "note": "2p3/2 of Cl in HfCl4, bonded to Hf; its sort is unchecked against measurements", "r²SCAN": 204.17, "HSE06": 204.17, "PBEsol": 204.16}], "agreement": {"margin": 0.1, "all methods": {"on_each_member's_sign": {"agree": 2, "disagree": 0}, "on_each_pair's_order": {"agree": 0, "disagree": 0, "too_close_to_tell": 1}}, "HSE06 against r²SCAN": {"on_each_member's_sign": {"agree": 2, "disagree": 0}, "on_each_pair's_order": {"agree": 0, "disagree": 0, "too_close_to_tell": 1}, "mean_difference": 0.005, "mean_absolute_difference_as_percent_of_the_mean_size": 0.0, "mean_absolute_difference_in_changes_between_members_as_percent_of_their_mean_size": null}, "PBEsol against r²SCAN": {"on_each_member's_sign": {"agree": 2, "disagree": 0}, "on_each_pair's_order": {"agree": 0, "disagree": 0, "too_close_to_tell": 1}, "mean_difference": -0.005, "mean_absolute_difference_as_percent_of_the_mean_size": 0.0, "mean_absolute_difference_in_changes_between_members_as_percent_of_their_mean_size": null}}}, {"quantity": "shift from the substrate's own line, of a surface atom that the species has changed, in eV", "methods_and_checks": ["Plane-wave PAW DFT in VASP 6.6.1, as the difference of total energies with and without a core hole, corrected on a surface for the hole's periodic images. Each functional takes the same structure, which r²SCAN+rVV10 in our DFT code relaxed, mostly from a learned potential's proposal. Each element's binding energies are tied to one measured line, so the functionals' agreement on their size shows little, and it's their changes between members that test them. The runs have a frozen core, and on our test molecules r²SCAN's 2p shifts of Al, Si, P and S were on average 6 to 7% larger than all-electron PySCF's, by up to 0.6 eV, and some metals' were off by as large a share or more. A small shift whose initial- and final-state parts nearly cancel can be off by a larger one. A member with unlike atoms of an element gives the sort that its note names. Unless the quantity names an element, that atom can be of another element from one member to the next, as the one that binds comes first. Outside metals each face has its own zero, its vacuum level, so a change of binding energy between faces includes that of their potentials, and spectra wouldn't show it as it stands. Members can differ in their site and coverage, and their own records have the known errors."], "members": [{"member": "ZrCl4", "note": "1s of surface O bonded to H and Si, and to Zr of the species; its sort is unchecked against measurements", "r²SCAN": 0.75, "HSE06": 0.81, "PBEsol": 0.67}, {"member": "HfCl4", "note": "1s of surface O bonded to H and Si, and to Hf of the species; its sort is unchecked against measurements", "r²SCAN": 0.9, "HSE06": 0.95, "PBEsol": 0.81}], "agreement": {"margin": 0.1, "all methods": {"on_each_member's_sign": {"agree": 2, "disagree": 0}, "on_each_pair's_order": {"agree": 1, "disagree": 0}}, "HSE06 against r²SCAN": {"on_each_member's_sign": {"agree": 2, "disagree": 0}, "on_each_pair's_order": {"agree": 1, "disagree": 0}, "mean_difference": 0.055, "mean_absolute_difference_as_percent_of_the_mean_size": 6.7, "mean_absolute_difference_in_changes_between_members_as_percent_of_their_mean_size": 6.7}, "PBEsol against r²SCAN": {"on_each_member's_sign": {"agree": 2, "disagree": 0}, "on_each_pair's_order": {"agree": 1, "disagree": 0}, "mean_difference": -0.085, "mean_absolute_difference_as_percent_of_the_mean_size": 10.3, "mean_absolute_difference_in_changes_between_members_as_percent_of_their_mean_size": 6.7}}}]}